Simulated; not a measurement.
{"formula": "Ti4MoPd", "space_group": "P4/mmm", "property": "orbital make-up of the electronic states", "method": {"name": "r²SCAN, with Löwdin's projections of the states", "program": "our DFT code", "known_error": "In our tests on 61 crystals, our DFT code and VASP agreed within 0.05 eV on a centre and 1 point on a share nine times in ten, but another choice of orbitals often changes a share by 10 to 60% of itself, and typically moves a centre by 0.1 eV, or by 0.3 for an early metal's d and 0.7 for a metal's p."}, "notes": ["Our DFT code projects the states on free atoms' orbitals, made orthogonal by Löwdin's method, and our own script averages over energy, so counts and shares are approximate.", "A shell's centre is the mean energy of the middle 80% of its filled states, over all its element's atoms, and its marks are the means around their 10% and 90% points. Its count includes its share of the bonds, so a formally empty shell has one too.", "Energies are from the Fermi level, and states are counted down to −12 eV, or −17 for Ti 3d and Mo 4d. A shell may have gaps between its marks, so its centre is a mean and needn't be a level. Weight in a distant band can pull a mark far out, and the centre too.", "Densities of states are of both spins, and are converged to about 5%, except beside narrow peaks and in dips. Those at the Fermi level are averaged over about 0.1 eV, so beside a steep edge they take in its tail.", "The rest of the states lies in shells that aren't named, such as most elements' outer s, or in no orbital, as between the atoms. Most metals' empty p shells aren't projected on, so their neighbours' counts and shares take in part of that weight."], "structure": {"cell": {"a": 3.169, "c": 9.567}, "sites": [["Ti", "2g", 0, 0, 0.3355], ["Ti", "2h", 0.5, 0.5, 0.1567], ["Mo", "1a", 0, 0, 0], ["Pd", "1d", 0.5, 0.5, 0.5]], "relaxed_in": "r²SCAN", "starting_structure": "a calculated one from the Alexandria database"}, "values": {"filled_shells": {"Ti 3d": {"electrons_per_atom": 2.9, "centre_eV": -1.26, "lower_mark_eV": -3.5, "upper_mark_eV": -0.2}, "Mo 4d": {"electrons_per_atom": 5.5, "centre_eV": -1.84, "lower_mark_eV": -3.1, "upper_mark_eV": -0.5}, "Pd 4d": {"electrons_per_atom": 9.2, "centre_eV": -4.01, "lower_mark_eV": -4.8, "upper_mark_eV": -2.6}}, "states_at_the_fermi_level_per_eV_per_atom": 1.14, "mean_states_per_eV_per_atom_in_ranges_from_the_fermi_level": {"−1.5 to 0 eV": 1.29, "−0.3 to 0 eV": 1.44, "0 to 0.3 eV": 1.07, "0 to 1.5 eV": 1.01}, "shares_at_the_fermi_level_percent": {"Ti 3d": 66, "Mo 4d": 18, "Pd 4d": 2, "the rest": 13}, "states_at_the_fermi_level_per_eV_per_atom_of_its_element": {"Ti 3d": 1.14, "Mo 4d": 1.26, "Pd 4d": 0.16}}, "ground_state": {"method": "r²SCAN", "program": "our DFT code", "energy_above_hull_meV_per_atom": 60, "magnetic_order": "none"}, "notes_on_the_results": {"notes": ["Within 1.5 eV of the Fermi level the density of states, per eV and atom and averaged over about 0.1 eV, is highest (1.58) at −0.45 eV. Within 1.5 eV of the Fermi level it is lowest (0.65) at the lower end of that range."]}, "run_times": {"this_property": ["Our DFT code, r²SCAN single point with density of states (6 atoms, 484 k-points, 3,087-point k-mesh for the density of states): 15 s on 4 vCPUs (AMD EPYC)."]}}